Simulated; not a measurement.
{"series": "cyclo[CCH(O)CH2CH2CCHCH2CH2]* → cyclo[CCH(O)CH2CH2CCHCH2CH]* + H*, on the clean faces of conductors", "what_changes": "the face", "about": "These values are gathered from the members' own records, and the series may have further members that aren't given here. A pair of members is compared in the methods that have both. The methods disagree on it if two put it in opposite orders, each by more than any stated margin, and it's otherwise too close to tell if one is within that margin. Signs are counted likewise. A percentage is null where the mean size is within the margin. Agreement between methods doesn't show that they're right.", "quantities": [{"quantity": "the reaction's energy, in eV", "methods_and_checks": ["Plane-wave PAW DFT. rev-vdW-DF2 made the structures and vibrations, from starts that learned potentials proposed, and r²SCAN+rVV10, optB88-vdW and RPBE are single points on those structures. optB88-vdW is close kin to rev-vdW-DF2, so their agreement shows little, and RPBE has no dispersion, so it binds large fragments too weakly. A star marks what is adsorbed. Each fragment is alone in its cell on a clean face, where a film that grows is crowded and rough. Energies are electronic, with no zero-point energy unless they say so. Against 9 binding energies of H, O and small molecules on Ru, Rh and Ir, derived from measurements, the mean absolute error was 0.33 eV (29% of the mean size) in rev-vdW-DF2, 0.49 (43%) in r²SCAN+rVV10, 0.33 (29%) in optB88-vdW and 0.29 (25%) in RPBE. In rev-vdW-DF2, all of them were too strong. RPBE's error is mostly that of NH₃ and two alkanes, which it binds too weakly or not at all. In rev-vdW-DF2, 7 differences between them of over 0.2 eV (0.61 on average) were 25% off, and 100% had the right sign. So rev-vdW-DF2 missed our pass mark (0.2 eV and 25%, with differences under 50% off and 85% right in sign). Trends between faces are barely tested. No measured case had a halogen, a precursor or a large ligand, or was on Mo or a compound."], "members": [{"member": "Ir(111)", "rev-vdW-DF2": -0.62, "r²SCAN+rVV10": -0.65, "optB88-vdW": -0.58, "RPBE": -0.55}, {"member": "Rh(111)", "rev-vdW-DF2": -0.41, "r²SCAN+rVV10": -0.43, "optB88-vdW": -0.34, "RPBE": -0.32}, {"member": "Rh(211)", "rev-vdW-DF2": -0.53, "r²SCAN+rVV10": -0.56, "optB88-vdW": -0.49, "RPBE": -0.47}, {"member": "Ru(0001)", "rev-vdW-DF2": -0.3, "r²SCAN+rVV10": -0.29, "optB88-vdW": -0.25, "RPBE": -0.23}], "agreement": {"margin": 0.05, "all methods but RPBE": {"on_each_member's_sign": {"agree": 4, "disagree": 0}, "on_each_pair's_order": {"agree": 6, "disagree": 0}}, "all methods": {"on_each_member's_sign": {"agree": 4, "disagree": 0}, "on_each_pair's_order": {"agree": 6, "disagree": 0}}, "r²SCAN+rVV10 against rev-vdW-DF2": {"on_each_member's_sign": {"agree": 4, "disagree": 0}, "on_each_pair's_order": {"agree": 6, "disagree": 0}, "mean_difference": -0.0175, "mean_absolute_difference_as_percent_of_the_mean_size": 4.8, "mean_absolute_difference_in_changes_between_members_as_percent_of_their_mean_size": 12.0}, "optB88-vdW against rev-vdW-DF2": {"on_each_member's_sign": {"agree": 4, "disagree": 0}, "on_each_pair's_order": {"agree": 6, "disagree": 0}, "mean_difference": 0.05, "mean_absolute_difference_as_percent_of_the_mean_size": 10.8, "mean_absolute_difference_in_changes_between_members_as_percent_of_their_mean_size": 9.3}, "RPBE against rev-vdW-DF2": {"on_each_member's_sign": {"agree": 4, "disagree": 0}, "on_each_pair's_order": {"agree": 6, "disagree": 0}, "mean_difference": 0.0725, "mean_absolute_difference_as_percent_of_the_mean_size": 15.6, "mean_absolute_difference_in_changes_between_members_as_percent_of_their_mean_size": 8.3}}}, {"quantity": "the barrier, as the rise from the reactants to the highest of them, the top and the products, in eV", "methods_and_checks": ["Plane-wave PAW DFT. rev-vdW-DF2 made the structures and vibrations, from starts that learned potentials proposed, and r²SCAN+rVV10, optB88-vdW and RPBE are single points on those structures. optB88-vdW is close kin to rev-vdW-DF2, so their agreement shows little, and RPBE has no dispersion, so it binds large fragments too weakly. A star marks what is adsorbed. Each fragment is alone in its cell on a clean face, where a film that grows is crowded and rough. Energies are electronic, with no zero-point energy unless they say so. Against 15 barriers of small molecules on Ru, Rh, Ir and NiAl, derived from measurements (three are those of functionals that match molecular beams, one of them RPBE), the mean absolute error was 0.41 eV (46% of the mean size) in rev-vdW-DF2, 0.50 (55%) in r²SCAN+rVV10, 0.35 (39%) in optB88-vdW and 0.16 (18%) in RPBE. On average rev-vdW-DF2 put the 7 from the gas 0.56 eV (77%) too low, the 5 splittings on the surface 0.29 eV (31%) too low and the 3 recombinations 0.28 eV (22%) too high. In rev-vdW-DF2, 29 differences between them of over 0.2 eV (0.87 on average) were 58% off, and 86% had the right sign. So rev-vdW-DF2 missed our pass mark (0.2 eV and 25%, with differences under 50% off and 85% right in sign). RPBE met it. Trends between faces are barely tested. No measured case had a halogen, a precursor or a large ligand, or was on Mo or a silicide."], "members": [{"member": "Ir(111)", "rev-vdW-DF2": 0.16, "r²SCAN+rVV10": 0.15, "optB88-vdW": 0.24, "RPBE": 0.23}, {"member": "Rh(111)", "rev-vdW-DF2": 0.27, "r²SCAN+rVV10": 0.28, "optB88-vdW": 0.35, "RPBE": 0.34}, {"member": "Rh(211)", "rev-vdW-DF2": 0.23, "r²SCAN+rVV10": 0.25, "optB88-vdW": 0.31, "RPBE": 0.3}, {"member": "Ru(0001)", "rev-vdW-DF2": 0.33, "r²SCAN+rVV10": 0.37, "optB88-vdW": 0.39, "RPBE": 0.38}], "agreement": {"margin": 0.05, "all methods but RPBE": {"on_each_member's_sign": {"agree": 4, "disagree": 0}, "on_each_pair's_order": {"agree": 4, "disagree": 0, "too_close_to_tell": 2}}, "all methods": {"on_each_member's_sign": {"agree": 4, "disagree": 0}, "on_each_pair's_order": {"agree": 4, "disagree": 0, "too_close_to_tell": 2}}, "r²SCAN+rVV10 against rev-vdW-DF2": {"on_each_member's_sign": {"agree": 4, "disagree": 0}, "on_each_pair's_order": {"agree": 5, "disagree": 0, "too_close_to_tell": 1}, "mean_difference": 0.015, "mean_absolute_difference_as_percent_of_the_mean_size": 8.1, "mean_absolute_difference_in_changes_between_members_as_percent_of_their_mean_size": 29.1}, "optB88-vdW against rev-vdW-DF2": {"on_each_member's_sign": {"agree": 4, "disagree": 0}, "on_each_pair's_order": {"agree": 4, "disagree": 0, "too_close_to_tell": 2}, "mean_difference": 0.075, "mean_absolute_difference_as_percent_of_the_mean_size": 30.3, "mean_absolute_difference_in_changes_between_members_as_percent_of_their_mean_size": 10.9}, "RPBE against rev-vdW-DF2": {"on_each_member's_sign": {"agree": 4, "disagree": 0}, "on_each_pair's_order": {"agree": 4, "disagree": 0, "too_close_to_tell": 2}, "mean_difference": 0.065, "mean_absolute_difference_as_percent_of_the_mean_size": 26.3, "mean_absolute_difference_in_changes_between_members_as_percent_of_their_mean_size": 10.9}}}]}